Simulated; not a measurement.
{"formula": "Mo2O2(PO4)(P2O7)", "space_group": "P-1", "property": "Bader charges", "method": {"name": "r²SCAN+U (U = 2.7 eV on Mo), with Bader's analysis of the density", "program": "our DFT code", "known_error": "In our tests on over 100 crystals, our DFT code's and VASP's mean charges of an element differed by 0.01 e in the median, and by about 0.3 e at most, in perchlorates, where our DFT code's match a calculation with all the electrons."}, "notes": ["Sites are numbered by element in the order of the structure's list, and are given only where an element's atoms differ by 0.05 e or more.", "A Bader charge is not an oxidation state: in a salt it's usually smaller, and in an alloy it also counts how the atoms share the space.", "Our own script averages the atoms' charges, and gives any maximum of the density on a bond between two like atoms of a non-metal or metalloid to those atoms.", "The remaining notes are on the crystal's structure and ground state.", "The gap in r²SCAN+U may be too narrow, but a U on Mo or W can also open a gap in a crystal that is really a metal.", "r²SCAN+U can choose the wrong magnetic order, or give one to a crystal that really has none.", "A U can give moments to a compound with one d electron that really has none, as it does the metal SrVO₃, and VO₂, whose ions really pair."], "caution": "The crystal's structure or ground state is in some doubt; see the notes after the results.", "structure": {"cell": {"a": 6.346, "b": 7.489, "c": 11.424, "alpha": 77.24, "beta": 86.49, "gamma": 77.95}, "sites": [["Mo", "2i", 0.1932, 0.2033, 0.1004], ["Mo", "2i", 0.2499, 0.1957, 0.5964], ["P", "2i", 0.1163, 0.4585, 0.321], ["P", "2i", 0.2557, 0.7879, 0.3336], ["P", "2i", 0.2729, 0.947, 0.8863], ["O", "2i", 0.0695, 0.7938, 0.4238], ["O", "2i", 0.1073, 0.8204, 0.8916], ["O", "2i", 0.1113, 0.4622, 0.6487], ["O", "2i", 0.1325, 0.3558, 0.216], ["O", "2i", 0.1762, 0.372, 0.9771], ["O", "2i", 0.2342, 0.1146, 0.7841], ["O", "2i", 0.2501, 0.3314, 0.4232], ["O", "2i", 0.2387, 0.6251, 0.2648], ["O", "2i", 0.2397, 0.967, 0.2412], ["O", "2i", 0.2558, 0.0062, 1.008], ["O", "2i", 0.3293, 0.9747, 0.5855], ["O", "2i", 0.4692, 0.7261, 0.3966], ["O", "2i", 0.4963, 0.8192, 0.8819]], "relaxed_in": "r²SCAN+U (U = 2.7 eV on Mo)", "starting_structure": "a calculated one from the Materials Project"}, "values": {"mean_charges_e": {"Mo": 2.85, "P": 3.9, "O": -1.34}, "charges_of_unlike_sites_e": {"Mo1": 3.0, "Mo2": 2.7, "O1": -1.46, "O2": -1.39, "O3": -1.49, "O4": -1.37, "O5": -0.68, "O6": -1.49, "O7": -1.46, "O8": -1.59, "O9": -1.5, "O10": -1.41, "O11": -0.74, "O12": -1.45, "O13": -1.4}, "mean_basin_volumes_Å3": {"Mo": 9.2, "P": 2.8, "O": 16.0}}, "ground_state": {"method": "r²SCAN+U", "program": "our DFT code", "energy_above_hull_meV_per_atom": 3, "magnetic_order": "ferromagnetic", "kind_of_order_is_decided_in_this_method": false}, "notes_on_the_results": {"notes": ["The basins leave out 9% of the cell, where the density is under 0.001 electrons per bohr³.", "The remaining notes are on the crystal's structure and ground state.", "Started from a learned potential's guess instead, DFT relaxes the crystal into another form, with space group P-1 and 14.20 Å³ per atom, which is 4 meV per atom lower.", "The magnetic order is undecided, since the lowest states are too close to rank with confidence.", "The gap depends on the order: in r²SCAN+U and on the same k-points, another state, with opposed spins and no net moment, has a gap that is 0.07 eV wider."]}, "run_times": {"this_property": ["Our DFT code, r²SCAN+U single point with Bader charges (36 atoms, 90 k-points, spin-polarised): 2.8 min on 16 vCPUs (Intel Xeon)."]}}